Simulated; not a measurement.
{"formula": "CaAg6F8", "space_group": "R-3", "property": "effective masses", "method": {"name": "r²SCAN without spin–orbit coupling or phonons, as the bare bands' conductivity masses, averaged over each edge's carriers at 300 K", "program": "The DFT code and BoltzTraP2 26.3.1"}, "notes": ["A carrier's mass is the harmonic mean over directions.", "The distance to the next band is the least at one k-point, among the states within 0.1 eV of the edge.", "Coordinates of k are in the reciprocal axes of the conventional cell.", "The remaining notes are on the crystal's structure and ground state.", "r²SCAN puts Cu's and Ag's filled d levels too high, so such a compound's gap is typically 1 to 2 eV too narrow, and can close."], "caution": "Some of these results are doubtful; see the notes after them.", "structure": {"cell": {"a": 9.761, "c": 7.941}, "sites": [["Ag", "18f", -0.006, 0.2221, 0.3642], ["Ca", "3a", 0, 0, 0], ["F", "6c", 0, 0, 0.3049], ["F", "18f", 0.0472, 0.8031, 0.1074]], "relaxed_in": "r²SCAN", "starting_structure": "a calculated one from the Alexandria database"}, "values": {"electron_mass_mₑ": 0.54, "electron_masses_by_direction_mₑ": {"in the ab plane": 0.51, "along c": 0.62}, "electron_density_of_states_mass_mₑ": 0.54, "effective_density_of_conduction_states_at_300_K_per_cm3": 9.9e+18, "conduction_bottom_at": "Γ", "distance_to_the_next_conduction_band_eV": 3.8, "hole_mass_mₑ": 19, "hole_masses_by_direction_mₑ": {"in the ab plane": 15, "along c": 36}, "hole_density_of_states_mass_mₑ": 31, "effective_density_of_valence_states_at_300_K_per_cm3": 4.3e+21, "valence_top_at": "near k = (0.4, −0.07, 0.12)", "distance_to_the_next_valence_band_eV": 0.0}, "ground_state": {"method": "r²SCAN", "program": "dft", "energy_above_hull_meV_per_atom": 63, "magnetic_order": "none"}, "notes_on_the_results": {"notes": ["With spin–orbit coupling the valence top is at Γ, so the holes' masses may differ from these.", "The gap of these bands, 1.16 eV, is well under HSE06's with spin–orbit coupling, 2.36, so their edges may be other states than the real ones, or have other shapes."], "on_the_method": {"known_error": "We have no test on bands as narrow as its holes', whose masses depend strongly on the functional, and whose real carriers often hop as small polarons."}}, "run_times": {"this_property": ["r²SCAN single point with band energies, 2 runs (15 atoms, 54 k-points): 10 s (bands at 1 k-point) and 17 s (bands at 50 k-points) on 4 vCPUs (AMD EPYC).", "r²SCAN single point with band energies, 4 runs (15 atoms, 54 k-points): from 9 s (bands at 83 k-points) to 24 s (bands at 320 k-points) on 16 vCPUs (AMD EPYC), summing to 65 s.", "BoltzTraP2, band interpolation and Boltzmann transport (15 atoms, 12 bands, 388 irreducible k-points): 7 s on 4 vCPUs (AMD EPYC).", "Together these used 20 vCPU-minutes."]}}